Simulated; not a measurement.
{"formula": "Th8Co3IrSe4", "space_group": "R-3m", "property": "pair of antisites", "of": {"defect": "Co and Ir on each other's sites", "charge": 0}, "method": {"name": "r²SCAN+rVV10 supercell, relaxed in a fixed cell", "program": "dft", "known_error": "It wasn't checked against measurement; in our tests larger cells changed it by up to 0.52 eV, and may change it by more where the two atoms aren't neighbours or leave their sites."}, "notes": ["Two nearby atoms of unlike elements, from among Co, Ir and Th, were exchanged in a supercell of 64 atoms that repeats every 11.8 Å, and all atoms were relaxed in the fixed cell.", "An element's sites are numbered in the order in which the structure lists them.", "The values leave out spin–orbit coupling."], "structure": {"cell": {"a": 8.065, "c": 21.81}, "sites": [["Th", "6c", 0, 0, 0.2353], ["Th", "18h", 0.1631, 0.8369, 0.0964], ["Co", "9d", 0.5, 0, 0.5], ["Ir", "3b", 0, 0, 0.5], ["Se", "3a", 0, 0, 0], ["Se", "9e", 0.5, 0, 0]], "relaxed_in": "r²SCAN+rVV10", "starting_structure": "a calculated one from the Alexandria database"}, "values": {"energy_to_exchange_two_nearby_atoms_eV": -0.08}, "ground_state": {"method": "r²SCAN+rVV10", "program": "dft", "energy_above_hull_meV_per_atom": 35, "magnetic_order": "none"}, "notes_on_the_results": {"notes": ["The cheapest pair that stays exchanged is Co–Ir (4.03 Å), whose exchange takes −0.08 eV. Since that is below zero, the crystal is lower with some atoms exchanged than in this order.", "The mean distance to the atoms that were nearest to each site goes from 2.77 to 2.84 Å with Ir on Co's site (6 Th) and from 2.83 to 2.75 Å with Co on Ir's site (6 Th).", "A learned potential (PET-OMat) gave DFT its first guesses, and found no other low minimum by pushing the atoms around this pair, leaving aside any in which it goes back. Also relaxed: Co–Th1 (6.34 Å), 6.50 eV higher; another Co–Th1 (6.34 Å) from its first guess, 6.50 eV higher; Co–Th2 (4.93 Å), 6.67 eV higher; Co–Th2 (4.85 Å) from a pushed guess, 6.69 eV higher; another Co–Th1 (6.34 Å) from a pushed guess, 6.71 eV higher; Co–Th2 (4.85 Å) from its first guess, 6.76 eV higher; Ir–Th2 (6.31 Å), 7.57 eV higher. Part of that comparison is only on the relaxation's coarser k-points. Co–Th2 (2.77 Å), Co–Th1 (2.77 Å) and Ir–Th2 (2.83 Å) don't count, since on relaxing one of the two atoms goes back to its own site. Further pairs were relaxed only with that potential, which puts another Ir–Th2 (6.31 Å) and Ir–Th1 (4.89 Å) higher, though it can misrank them."]}, "run_times": {"this_property": ["The learned potential PET-OMat, relaxations of a supercell with an antisite pair, 2 runs (64 atoms): 33 s (5 defect positions) and 63 s (6 defect positions) on 16 vCPUs (AMD EPYC).", "r²SCAN+rVV10 relaxation in a fixed cell, 19 runs (64 atoms, 3×3×3 k-mesh): from 2.3 min (4 steps) to 61 min (spin-polarised, 16 steps) on 16 vCPUs, summing to 6.7 h.", "r²SCAN+rVV10 single point, 21 runs: from 28 s (16 atoms, 432 k-points) to 36 min (64 atoms, 3×3×3 k-mesh, spin-polarised) on 16 vCPUs, summing to 4.9 h.", "r²SCAN+rVV10 single point (16 atoms, 108 k-points): 42 s on 4 vCPUs (Intel Xeon).", "r²SCAN+rVV10 single point, 2 runs (64 atoms, 108 k-points, spin-polarised): 38 to 51 min each on 32 vCPUs (Intel Xeon).", "Together these used 235 vCPU-hours.", "Its runs, timed or not, include those on the perfect crystal."]}}